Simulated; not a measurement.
{"formula": "Sr2Cu4Zn3Ga", "space_group": "P-4m2", "property": "plasma frequency and Fermi velocity", "method": {"name": "r²SCAN", "program": "The DFT code and BoltzTraP2 26.3.1", "known_error": "In our tests on 28 metals, its plasma frequencies missed the measured ones by 13% in the median and were mostly too high, most of all in the magnets Fe and FeSn, at 1.7 and 2.6 times the measured."}, "notes": ["BoltzTraP2 interpolated the bands from 1771 irreducible k-points. The sums over the Fermi surface are at 300 K, without spin–orbit coupling. The plasma frequency is Drude's, unscreened. All electrons are taken to have one mean free path λ, which isn't calculated. Correlations that make electrons heavier are left out."], "structure": {"cell": {"a": 4.378, "c": 9.755}, "sites": [["Sr", "2g", 0, 0.5, 0.2441], ["Cu", "1a", 0, 0, 0], ["Cu", "1b", 0.5, 0.5, 0], ["Cu", "2g", 0, 0.5, 0.6233], ["Zn", "1c", 0.5, 0.5, 0.5], ["Zn", "2g", 0, 0.5, 0.8823], ["Ga", "1d", 0, 0, 0.5]], "relaxed_in": "r²SCAN", "starting_structure": "a calculated one from the Alexandria database"}, "values": {"plasma_frequency_eV": 4.88, "rms_fermi_velocity_1e5_m_per_s": 6.34, "resistivity_times_mean_free_path_1e-16_ohm_m2": 14.2, "lowest_plasma_frequency_eV": 3.92, "highest_plasma_frequency_eV": 5.3, "resistivity_times_mean_free_path_along_best_axis_1e-16_ohm_m2": 11.8, "resistivity_times_mean_free_path_along_worst_axis_1e-16_ohm_m2": 24.2}, "ground_state": {"method": "r²SCAN", "program": "dft", "energy_above_hull_meV_per_atom": 65, "magnetic_order": "none"}, "notes_on_the_results": {"notes": ["The plasma frequency is 5.30 eV in the ab plane and 3.92 along c, with a root mean square of 4.88. On their own k-mesh, these sums have 0.43 states per eV and atom at the Fermi level.", "The resistivity times λ is 11.8 × 10⁻¹⁶ Ω m² in the ab plane and 24.2 along c, with a harmonic mean of 14.2."]}, "run_times": {"this_property": ["r²SCAN single point with band energies (10 atoms, 256 k-points, bands at 50 k-points): 35 s on 4 vCPUs (AMD EPYC).", "r²SCAN single point with band energies, 9 runs (10 atoms, 256 k-points): from 16 s (bands at 126 k-points) to 45 s (bands at 886 k-points) on 16 vCPUs (AMD EPYC), summing to 4.6 min.", "BoltzTraP2, band interpolation and Boltzmann transport, 5 runs (10 atoms, 10 bands): from 11 s (50 irreducible k-points) to 47 s (1,771 irreducible k-points) on 4 vCPUs (AMD EPYC), summing to 1.8 min.", "Together these used 83 vCPU-minutes."]}}